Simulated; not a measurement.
{"formula": "GeV2O4F2", "space_group": "Pnma", "property": "phonon spectrum", "method": {"name": "harmonic phonons by finite displacements in r²SCAN+U", "program": "The DFT code for the forces and phonopy 4.13 for the interpolation, with our own scripts for the force constants and sums", "known_error": "In our tests of r²SCAN on magnetic insulators, mostly with a U, the highest optical frequency at Γ, without any longitudinal shift, was typically 1% from the measured one and at worst 35% (17 crystals), and the entropy, which lacks the spins' part, up to 22% too low (4)."}, "notes": ["The force constants are from frozen waves at 9 distinct wavevectors, on a superlattice that is at least 19 Å across.", "The LO–TO splitting is from Born charges and ε∞ found by perturbation theory with PBEsol+U, on the crystal as relaxed in PBEsol+U, with a U of 2.4 eV on V, so the longitudinal modes and the highest frequency are less sure than the rest.", "The sums over the modes are given whether or not the crystal survives to each temperature, and leave out anharmonicity, thermal expansion and the spins' part.", "An instability between the calculated wavevectors could be missed, as could a weak one to a uniform strain.", "The Debye temperature is that of a Debye spectrum with the same mean frequency, and can lie far from the usual one, which rests on the sound waves.", "The dispersion's lines are in the reciprocal axes of the conventional cell, and run from Γ up to the wave that doubles the primitive cell. A point with * is interpolated, which is least sure for the lowest branches, and can make a real mode imaginary. At ζ = 0 the longitudinal modes have their shift for that direction. Only the lowest and the highest modes are listed, and … stands for the rest.", "Wavevectors q are in the reciprocal axes of the conventional cell.", "The remaining notes are on the crystal's structure and ground state.", "In our tests on oxides, the gap in r²SCAN with a U missed measured ones by 0.5 eV on average, and was about as often too wide as too narrow.", "r²SCAN+U can choose the wrong magnetic order, or give one to a crystal that really has none."], "structure": {"cell": {"a": 9.4, "b": 8.972, "c": 4.9}, "sites": [["Ge", "4c", 0.058, 0.25, 0.102], ["V", "8d", 0.1302, 0.5849, 0.4106], ["O", "4c", 0.2418, 0.25, 0.0528], ["O", "4c", 0.4662, 0.25, 0.7136], ["O", "8d", 0.0048, 0.0909, 0.2871], ["F", "8d", 0.2523, 0.5633, 0.0891]], "relaxed_in": "r²SCAN+U (U = 1 eV on V)", "starting_structure": "a measured one from the Crystallography Open Database"}, "values": {"has_imaginary_modes": false, "highest_frequency_cm-1": 836, "optical_frequencies_at_gamma_cm-1": [102, 123, 123, 124, 128, 128, 136, 137, 144, 148, 156, 161, 170, 171, 175, 177, 179, 188, 200, 202, 203, 209, 213, 216, 221, 226, 229, 229, 231, 244, 245, 251, 261, 270, 270, 272, 278, 285, 286, 286, 294, 312, 318, 318, 330, 337, 343, 357, 359, 360, 361, 363, 365, 368, 372, 376, 378, 380, 387, 391, 394, 420, 425, 425, 428, 429, 431, 434, 452, 461, 471, 475, 482, 484, 491, 493, 497, 497, 507, 509, 513, 522, 564, 580, 581, 592, 598, 599, 609, 693, 702, 703, 704, 708, 715, 741, 757, 765, 775, 791, 807, 807, 811, 815, 829], "frequencies_at_zone_boundary_cm-1": {"q = (1/2, 0, 0)": [69, 69, 70, 70, 118, 118, 125, 125, 128, 128, 132, 132, 140, 140, 165, 165, 172, 172, 177, 177, 181, 181, 200, 200, 216, 216, 234, 234, 238, 238, 239, 239, 258, 258, 259, 259, 264, 264, 269, 269, 271, 271, 295, 295, 315, 315, 326, 326, 327, 327, 363, 363, 363, 363, 365, 365, 367, 367, 382, 382, 384, 384, 404, 404, 412, 412, 430, 430, 434, 434, 443, 443, 466, 466, 477, 477, 493, 493, 496, 496, 497, 497, 521, 521, 574, 574, 578, 578, 599, 599, 602, 602, 697, 697, 705, 705, 715, 715, 770, 770, 770, 770, 808, 808, 812, 812, 836, 836], "q = (0, 1/2, 0)": [72, 72, 77, 77, 112, 112, 113, 113, 129, 129, 143, 143, 147, 147, 157, 157, 166, 166, 171, 171, 198, 198, 208, 208, 220, 220, 226, 226, 232, 232, 235, 235, 251, 251, 261, 261, 265, 265, 269, 269, 282, 282, 292, 292, 307, 307, 317, 317, 333, 333, 336, 336, 363, 363, 365, 365, 383, 383, 386, 386, 399, 399, 405, 405, 409, 409, 418, 418, 432, 432, 439, 439, 474, 474, 477, 477, 489, 489, 497, 497, 501, 501, 517, 517, 573, 573, 587, 587, 595, 595, 610, 610, 696, 696, 703, 703, 739, 739, 748, 748, 780, 780, 805, 805, 813, 813, 815, 815], "q = (1/2, 1/2, 0)": [86, 86, 86, 86, 104, 104, 104, 104, 135, 135, 135, 135, 150, 150, 150, 150, 171, 171, 171, 171, 206, 206, 206, 206, 225, 225, 225, 225, 233, 233, 233, 233, 254, 254, 254, 254, 266, 266, 266, 266, 293, 293, 293, 293, 307, 307, 307, 307, 331, 331, 331, 331, 365, 365, 365, 365, 391, 391, 391, 391, 398, 398, 398, 398, 413, 413, 413, 413, 437, 437, 437, 437, 475, 475, 475, 475, 497, 497, 497, 497, 507, 507, 507, 507, 581, 581, 581, 581, 599, 599, 599, 599, 697, 697, 697, 697, 739, 739, 739, 739, 802, 802, 802, 802, 813, 813, 813, 813], "q = (1/2, 0, 1/2)": [100, 100, 105, 105, 131, 131, 143, 143, 144, 144, 145, 145, 162, 162, 174, 174, 174, 174, 181, 181, 188, 188, 190, 190, 212, 212, 218, 218, 225, 225, 231, 231, 239, 239, 252, 252, 256, 256, 269, 269, 279, 279, 286, 286, 309, 309, 320, 320, 324, 324, 336, 336, 337, 337, 376, 376, 378, 378, 385, 385, 396, 396, 400, 400, 426, 426, 442, 442, 444, 444, 471, 471, 479, 479, 484, 484, 493, 493, 498, 498, 504, 504, 510, 510, 529, 529, 554, 554, 583, 583, 594, 594, 710, 710, 720, 720, 724, 724, 765, 765, 771, 771, 801, 801, 810, 810, 828, 828], "q = (1/2, 1/2, 1/2)": [107, 107, 107, 107, 129, 129, 129, 129, 148, 148, 148, 148, 160, 160, 160, 160, 181, 181, 181, 181, 198, 198, 198, 198, 216, 216, 216, 216, 225, 225, 225, 225, 248, 248, 248, 248, 267, 267, 267, 267, 280, 280, 280, 280, 302, 302, 302, 302, 325, 325, 325, 325, 347, 347, 347, 347, 388, 388, 388, 388, 414, 414, 414, 414, 438, 438, 438, 438, 447, 447, 447, 447, 475, 475, 475, 475, 500, 500, 500, 500, 509, 509, 509, 509, 542, 542, 542, 542, 588, 588, 588, 588, 717, 717, 717, 717, 734, 734, 734, 734, 796, 796, 796, 796, 816, 816, 816, 816], "q = (0, 1/2, 1/2)": [113, 113, 125, 125, 126, 126, 134, 134, 147, 147, 156, 156, 160, 160, 162, 162, 168, 168, 180, 180, 181, 181, 200, 200, 206, 206, 208, 208, 222, 222, 229, 229, 250, 250, 259, 259, 266, 266, 267, 267, 279, 279, 290, 290, 296, 296, 320, 320, 322, 322, 324, 324, 336, 336, 356, 356, 375, 375, 396, 396, 402, 402, 420, 420, 431, 431, 437, 437, 454, 454, 459, 459, 470, 470, 481, 481, 497, 497, 498, 498, 510, 510, 514, 514, 526, 526, 558, 558, 585, 585, 589, 589, 712, 712, 719, 719, 722, 722, 752, 752, 790, 790, 806, 806, 810, 810, 816, 816], "q = (0, 0, 1/2)": [117, 117, 119, 119, 129, 129, 132, 132, 137, 137, 150, 150, 157, 157, 163, 163, 170, 170, 178, 178, 191, 191, 196, 196, 211, 211, 213, 213, 226, 226, 230, 230, 247, 247, 255, 255, 256, 256, 269, 269, 270, 270, 293, 293, 301, 301, 322, 322, 326, 326, 331, 331, 354, 354, 364, 364, 372, 372, 388, 388, 391, 391, 401, 401, 429, 429, 450, 450, 450, 450, 468, 468, 472, 472, 481, 481, 491, 491, 502, 502, 504, 504, 511, 511, 531, 531, 554, 554, 584, 584, 594, 594, 710, 710, 715, 715, 725, 725, 771, 771, 773, 773, 801, 801, 812, 812, 823, 823]}, "dispersion_cm-1": {"(ζ, 0, 0)": {"ζ = 0": [0, 0, 0, 102, 123, 123, 124, 128, 128, 136, 137, 144, 148, 156, 161, 170, 171, "…", 807, 809, 815, 829, 829], "ζ = 1/4*": [35, 36, 61, 96, 99, 124, 126, 127, 127, 130, 139, 145, 146, 152, 161, "…", 809, 809, 814, 832, 833], "ζ = 1/2": [69, 69, 70, 70, 118, 118, 125, 125, 128, 128, 132, 132, 140, 140, 165, 165, 172, 172, 177, 177, 181, 181, 200, 200, 216, 216, 234, 234, 238, 238, "…", 770, 770, 770, 770, 808, 808, 812, 812, 836, 836]}, "(0, ζ, 0)": {"ζ = 0": [0, 0, 0, 102, 123, 123, 124, 128, 128, 136, 137, 144, 148, 156, 161, 170, 171, "…", 807, 807, 811, 815, 829], "ζ = 1/4*": [37, 38, 58, 102, 110, 110, 120, 127, 131, 135, 138, 145, 149, 155, 159, "…", 806, 808, 811, 814, 825], "ζ = 1/2": [72, 72, 77, 77, 112, 112, 113, 113, 129, 129, 143, 143, 147, 147, 157, 157, 166, 166, 171, 171, 198, 198, 208, 208, 220, 220, 226, 226, 232, 232, "…", 748, 748, 780, 780, 805, 805, 813, 813, 815, 815]}, "(0, 0, ζ)": {"ζ = 0": [0, 0, 0, 102, 123, 123, 124, 128, 132, 136, 137, 144, 148, 156, 161, 170, 171, "…", 807, 811, 811, 815, 829], "ζ = 1/4*": [68, 70, 98, 122, 124, 128, 129, 129, 135, 136, 142, 146, 151, 152, 160, 167, "…", 803, 812, 814, 819, 826], "ζ = 1/2": [117, 117, 119, 119, 129, 129, 132, 132, 137, 137, 150, 150, 157, 157, 163, 163, 170, 170, 178, 178, 191, 191, 196, 196, 211, 211, 213, 213, 226, 226, "…", 771, 771, 773, 773, 801, 801, 812, 812, 823, 823]}}, "density_of_states": {"bin_width_cm-1": 50, "percent_of_modes": [0, 2, 9, 10, 10, 10, 8, 8, 8, 8, 5, 5, 1, 1, 6, 3, 5]}, "mean_frequency_cm-1": 388, "mean_frequency_by_element_cm-1": {"Ge": 300, "V": 308, "O": 489, "F": 311}, "debye_temperature_of_the_mean_frequency_K": 745, "widest_gap_cm-1": 79, "branch_groups": [{"branches": 92, "range_cm-1": [0, 614], "kinetic_energy_percent": {"O": 37, "F": 26, "V": 26, "Ge": 12}}, {"branches": 16, "range_cm-1": [693, 836], "kinetic_energy_percent": {"O": 88}}], "zero_point_energy_meV_per_atom": 72.2, "vibrational_free_energy_meV_per_atom": {"50 K": 72, "100 K": 71, "200 K": 64, "298 K": 50, "600 K": -28, "1000 K": -187}, "vibrational_entropy_J_per_K_mol_atoms": {"50 K": 0.7, "100 K": 3.4, "200 K": 10.6, "298 K": 17.1, "600 K": 31.8, "1000 K": 43.8}, "isochoric_heat_capacity_J_per_K_mol_atoms": {"50 K": 1.9, "100 K": 6.6, "200 K": 14.2, "298 K": 18.4, "600 K": 22.9, "1000 K": 24.1}, "isochoric_specific_heat_at_298_K_J_per_g_K": 0.599, "mean_on_site_force_constant_N_per_m": {"Ge": 548, "V": 346, "O": 268, "F": 137}, "rms_displacement_along_one_axis_at_298_K_Å": {"Ge": 0.06, "V": 0.064, "O": 0.076, "F": 0.099}, "rms_displacement_along_one_axis_at_0_K_Å": {"Ge": 0.034, "V": 0.038, "O": 0.053, "F": 0.062}, "rms_displacement_by_axis_at_298_K_Å": {"Ge": {"a": 0.06, "b": 0.06, "c": 0.059}, "V": {"a": 0.063, "b": 0.062, "c": 0.066}, "O": {"a": 0.076, "b": 0.072, "c": 0.081}, "F": {"a": 0.106, "b": 0.095, "c": 0.097}}}, "ground_state": {"method": "r²SCAN+U", "program": "dft", "energy_above_hull_meV_per_atom": 0, "magnetic_order": "antiferromagnetic"}, "notes_on_the_results": {"notes": ["The optical frequencies at Γ are without the shift of the longitudinal modes, which takes none above the highest.", "The zone's boundary is listed only where a wave doubles the cell. The softest mode there has 37% of its kinetic energy on V, 24% on Ge, 22% on O and 17% on F, and moves the atoms mostly along b. F moves furthest.", "The forces are those of its calculated antiferromagnetic order at 0 K."]}, "run_times": {"this_property": ["r²SCAN+U single point, 132 runs (spin-polarised): from 55 s (36 atoms, 64 k-points) to 5.1 min (72 atoms, 32 k-points) on 16 vCPUs, summing to 7.4 h.", "r²SCAN+U single point, 55 runs (144 atoms, 16 k-points, spin-polarised): 7.8 to 21 min each on 16 vCPUs (Intel Xeon), summing to 12 h.", "PBEsol+U single point, 2 runs (36 atoms, 24 k-points, spin-polarised): 39 to 61 s each on 4 vCPUs (AMD EPYC).", "PBEsol+U single point (36 atoms, 90 k-points, spin-polarised): 71 s on 16 vCPUs (AMD EPYC).", "PBEsol+U search for the lowest filling of the orbitals (36 atoms, 12 k-points, spin-polarised, light settings): 2.9 min on 4 vCPUs (AMD EPYC).", "PBEsol+U relaxation (36 atoms, 24 k-points, spin-polarised, 6 steps): 39 s on 16 vCPUs (AMD EPYC).", "PBEsol+U single point with band energies, 2 runs (36 atoms, 90 k-points, spin-polarised): 41 s (bands at 4 k-points) and 84 s (bands at 54 k-points) on 16 vCPUs (AMD EPYC).", "PBEsol+U DFPT permittivity and Born charges with their ground state (36 atoms, 54 k-points, 96-point k-mesh for the field's response in a reduced basis, spin-polarised): 7.5 min on 32 vCPUs (AMD EPYC).", "phonopy, phonon spectrum and thermal properties from given force constants (36 atoms): 7 s on 4 vCPUs (AMD EPYC).", "phonopy, phonon density of states from given force constants (36 atoms): 4 s on 4 vCPUs (AMD EPYC).", "phonopy, phonon dispersion from given force constants (36 atoms): 2 s on 4 vCPUs (AMD EPYC).", "Together these used 319 vCPU-hours."]}}